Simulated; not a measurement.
{"formula": "Ga2O3", "space_group": "C2/m", "property": "an insulator's onset of absorption, refractive index and limiting solar efficiency", "method": {"name": "an absorption spectrum, starting from the crystal as relaxed in r²SCAN", "program": "dft", "settings": {"gap": "own", "wavelength": 589, "thickness": 500}, "run_in": "r²SCAN", "by_quantity": ["optical gap: r²SCAN with independent particles and r²SCAN's gap, where absorption reaches 1 per μm", "birefringence: r²SCAN with independent particles and r²SCAN's gap, at 589 nm; in size", "birefringence: r²SCAN with independent particles and r²SCAN's gap, at long wavelengths; in size", "electronic permittivity: r²SCAN with independent particles and r²SCAN's gap; a mean over directions", "refractive index: r²SCAN with independent particles and r²SCAN's gap, at 589 nm; a mean over directions", "refractive index: r²SCAN with independent particles and r²SCAN's gap, at long wavelengths; a mean over directions"], "in_general": "Direct transitions are summed as independent particles, usually on r²SCAN's bands, and all are moved by one shift, to the chosen method's least direct gap. Excitons, local fields, phonons and spin–orbit coupling are left out. Abbe numbers are typically a quarter too high, and absorption near the edge is often only half the measured. The DFT code gives the shifted dielectric function and the gap's transitions, from few k-points, since it interpolates by k·p theory. Our own scripts work out the absorption, indices, Kane energy and a film's limiting efficiency under NREL's ASTM G173 spectrum."}, "values": {"photon_energy_at_which_absorption_reaches_1_per_μm_in_eV": 3.19, "height_of_the_onset_of_absorption_above_the_band_gap_in_eV": 0.16, "Kane_energy_of_the_transition_across_the_least_direct_gap_in_eV": 2.42, "spread_of_the_onset_of_absorption_between_polarisations_in_eV": 0.68, "absorption_coefficient_at_589_nm_in_per_μm": 0, "limiting_solar_efficiency_of_a_film_500_nm_thick_in_%": 2.9, "refractive_index_at_589_nm": 1.98, "refractive_index_at_589_nm_if_that_lies_below_the_direct_gap": 1.98, "long-wave_refractive_index_by_independent_particles": 1.93, "electronic_permittivity_by_independent_particles": 3.74, "birefringence_at_589_nm": 0.017, "birefringence_at_589_nm_if_that_lies_below_the_direct_gap": 0.017, "long-wave_birefringence_by_independent_particles": 0.023, "Abbe_number": 24.5}, "structure": {"cell": {"a": 12.257, "b": 3.039, "c": 5.808, "beta": 103.8}, "sites": [["Ga", "4i", 0.0905, 0, 0.2948], ["Ga", "4i", 0.3413, 0, 0.1855], ["O", "4i", 0.1642, 0, 0.6091], ["O", "4i", 0.1733, 0, 0.0635], ["O", "4i", 0.4963, 0, 0.7562]], "relaxed_in": "r²SCAN", "starting_structure": "a measured one from the Crystallography Open Database"}, "notes_on_the_results": {"notes": ["Optical spectrum by independent particles, in the DFT code with r²SCAN, without excitons, local fields, phonons or spin–orbit coupling. The least direct gap is the same as in r²SCAN, 3.05 eV. The band gap in r²SCAN is 3.02 eV, and without phonons nothing is absorbed between the two.", "The transition across r²SCAN's least direct gap, at Γ, is allowed: its Kane energy 2|p|²/m is 2.42 eV, as a mean over polarisations.", "Averaged over polarisations, absorption reaches 1 per μm (10⁴ cm⁻¹) at 3.19 eV, which is 0.16 eV above the band gap of 3.02 eV, and 10 per μm at 4.61 eV. At 589 nm (2.10 eV) there is none.", "Some polarisation reaches 1 per μm at 3.08 eV, and at 3.76 eV all of them do, a spread of 0.68 eV. The first polarisation lies at 7° from c and the last along b, 90° apart.", "Up to 10 eV, the mean ε₂ has a peak of 3.2 at 8.1 eV.", "With the ions held, the mean permittivity is 3.74 in the static limit, for a long-wave index of 1.93 and a birefringence of 0.023. At 589 nm the mean refractive index is 1.98 (1.97 along a, 1.99 along b and 1.99 perpendicular to the ab plane), with a birefringence of 0.017. The mean index rises by 0.0402 from 656 to 486 nm, for an Abbe number of 24.5.", "Sunlight (AM1.5G) offers 1.7 mA/cm² above the band gap of 3.02 eV, of which a film 500 nm thick on a mirror, with no reflection at its front, absorbs 1.2. With only the radiative loss of a perfect absorber with that gap, the film's efficiency would be 2.9%."]}, "run_times": {"this_calculation": ["r²SCAN single point with independent-particle optics, 2 runs (10 atoms, 160 k-points): 7 s (1 k-point for the optics, 15 empty bands) and 14 min (26 empty bands) on 4 vCPUs."]}}